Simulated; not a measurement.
{"formula": "Ba2AuGa5", "space_group": "Cmcm", "property": "Mössbauer parameters", "of": {"nucleus": "197Au"}, "method": {"name": "r²SCAN", "program": "dft", "known_error": "Those of linear gold(I) were 11 to 38% too small, and those of square-planar gold(III) up to 1.9 mm/s off, most of all where the measured one is near zero."}, "notes": ["Spin–orbit coupling is left out, which can move the gradients at and beside Au. In our tests it moved some heavy elements' by next to nothing, and Bi's in Bi₂Se₃ by over half.", "The line was fitted to shifts from −1.47 to +2.45 mm/s, so one outside that range may be further off."], "caution": "The crystal's structure or ground state is in some doubt; see the notes after the results.", "structure": {"cell": {"a": 4.391, "b": 19.898, "c": 9.298}, "sites": [["Ba", "4a", 0, 0, 0], ["Ba", "4c", 0, 0.2131, 0.25], ["Au", "4c", 0, 0.5702, 0.25], ["Ga", "4c", 0, 0.4256, 0.25], ["Ga", "8f", 0, 0.1654, 0.6155], ["Ga", "8f", 0, 0.3656, 0.5043]], "relaxed_in": "r²SCAN", "starting_structure": "a guess, made by putting other elements into a known structure and scaling its cell"}, "values": {"sites": {"Au": {"isomer_shift_mm_per_s": null, "quadrupole_splitting_mm_per_s": 5.58, "Vzz_1e21_V_per_m2": 51.0, "asymmetry": 0.44, "Vzz_axis": "along a"}}}, "ground_state": {"method": "r²SCAN", "program": "dft", "energy_above_hull_meV_per_atom": 44, "magnetic_order": "none"}, "notes_on_the_results": {"notes": ["The parameters are for atoms at rest. Velocities are for the γ ray of 77.3 keV. The splitting has the sign of eQVzz, for the ground level's tabulated quadrupole moment Q of +547 mb (Stone, IAEA, INDC(NDS)-0833, 2021).", "At Au the isomer shift comes out as +4.74 mm/s.", "By Löwdin's projections in the DFT code, Au's d orbitals hold 9.64 electrons, and dxy + dx²−y² − (dxz + dyz)/2 − dz² is −0.06, with z along the axis of Vzz. These counts move charge from anions to cations, so they compare only between sites with like neighbours, and to about 0.03 electron. A positive imbalance makes Vzz more positive, but uneven p orbitals, which aren't counted, often outweigh it.", "The isomer shift is against a source in Pt, from the density at the nucleus by a straight line that is fitted to the measured shifts of 12 sites. It misses those by nearly a fifth of their range, so the shift isn't given as a value.", "The remaining notes are on the crystal's structure and ground state.", "The crystal's relaxation moved far from the starting structure."]}, "run_times": {"this_property": ["r²SCAN single point with electric field gradients (16 atoms, 600 k-points): 2.6 min on 4 vCPUs (Intel Xeon).", "r²SCAN single point with electric field gradients on a coarser k-mesh as a check (16 atoms, 240 k-points): 74 s on 4 vCPUs (Intel Xeon).", "r²SCAN single point (16 atoms, 240 k-points): 29 s on 16 vCPUs (Intel Xeon).", "Together these used 23 vCPU-minutes."]}}